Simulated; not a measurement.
{"subject": "A step of wet etching: the Si–N bond of Si(OH)₃–NHBH₂, attacked in water by HF, with 3 further water molecules", "context": "The cluster is a free molecule that stands for one site of SiBN, with no lattice to hold it. The etchant is met in dilute HF. Clusters and etchants are crossed systematically, so this needn't be a workable etch, and one step's rate isn't a film's etch rate.", "cluster_smiles": "B[NH:2][Si:1](O)(O)O", "etchant_smiles": "[FH:3]", "numbered_atoms": "1 is the centre, 2 leaves it, and 3 or an atom like it attacks. Protons on N, O, S and halogens are free to move, so the names are of the starting forms.", "total_charge": 0, "method": {"search": "A learned potential (OrbMol-v2), with a correction for the solvent that we fitted to DFT, searched at random for the complexes, intermediates and saddles, with protons passing directly or by way of the other molecules. It kept only paths on which the named etchant breaks the named bond, though a water may bind the centre too, and which leave the cluster's other bonds whole. So an attack by another of the molecules, on another bond or on a capping group may be faster. Most of that search ran on a quicker network that we taught to copy the potential, which then refined the lowest. All structures are closed shells, so no path by way of radicals, or of the solid's own electrons and holes, was searched.", "structures_and_vibrations": "B3LYP-D4 in PySCF, in a C-PCM continuum of water with SMD's radii (but at least 2 Å for metals), then converged the lowest candidates, followed each saddle downhill to both its ends by relaxations in short steps, and gave the vibrations, by differences of its forces. Its basis is def2-SVP on H to F, and def2-TZVP on heavier atoms without the main groups' f functions, with diffuse functions on N, chalcogens and halogens. Every structure, vibration and energy here is from DFT or beyond. ", "energies": "Final energies are single points by PySCF, in the def2-TZVPD basis with density fitting, in SMD's continuum of water at 25 °C, with SMD18's radii for Br and I and at least 2 Å for each metal. Elements past Kr have def2's scalar-relativistic core potentials, and there is no other relativity, no spin–orbit coupling and no counterpoise correction. The second continuum is C-PCM, with 1.2 times the van der Waals radii (1.32 Å for H, and at least 2.4 Å for metals) and no surface tensions. The values in a vacuum are on the same structures. There most ions with two or more negative charges don't bind their last electrons, which only the basis holds in. CCSD(T) is a composite estimate of its basis limit in a vacuum, with ωB97M-V's solvation energy added: Hartree–Fock in quadruple zeta, MP2's correlation extrapolated from triple and quadruple zeta (both by PySCF), and Psi4's DLPNO-CCSD(T) less its local MP2 in triple zeta, with its normal cut-offs, but for a tight one on pairs and looser ones on triples. The bases are jun-cc-pV(n+d)Z for H, B to F and Al to Cl, cc-pwCVnZ for the d block, and aug-cc-pwCVnZ less its highest diffuse shell for the heavier p block, with core potentials from Cu on. The d block's outer cores and the heavier p block's d shells are correlated, and other cores are frozen. On 14 small reactions of ours, the local approximation was 0.014 eV (0.6% of their mean size) from canonical CCSD(T) on average, and at most 0.04 eV (3%), and bound every complex a little too weakly.", "charges_and_bond_orders": "Charges, Wiberg's bond orders (both in intrinsic atomic orbitals) and frontier levels are ωB97M-V's in SMD. Atoms are numbered by their lines in that point's own structure, and angles are in degrees.", "free_energies": "A free energy adds to each method's energy the zero-point and thermal terms of a rigid rotor and harmonic oscillator, with Grimme's free-rotor entropy for soft modes, at 1 mol/L. Each state is the lowest arrangement that was found for it, with no symmetry number or entropy of conformers, so values are for one bond. Changes of conformer and of hydrogen bonds, the moves of protons away from an intermediate's centre or within the reactants' and products' complexes, and a metal's uptake of water are all taken to be fast.", "barriers_and_rates": "The barrier is the largest rise in free energy along the path, from the separate reactants, their complex, or any intermediate that is reached before that rise's top. B3LYP-D4, with estimated thermal terms, judges which minima off the path are so reached. But where such a minimum seemed deep enough to raise the barrier, and its way in lay within about 30 kJ/mol of that top, ωB97M-V at 25 °C settles it for all methods. Every method's barrier is along the path that is lowest by ωB97M-V, which needn't be its own lowest. Rates are Eyring's, with no tunnelling or recrossing. The continuum is that of pure water at 25 °C at every temperature, which is a rough stand-in for a hot or concentrated bath, and its own entropy is counted in the energy. Bringing molecules together costs a gas's entropy here, so a barrier from the separate reactants probably grows too fast with temperature, by roughly 15 kJ/mol in 100 K, and these rates give no reliable activation energy."}, "known_errors": "These calculations missed their check against measurements, in every method. On 31 measured rates of molecules in water, ωB97M-V's barriers are 13 kJ/mol (17%) off on average, which is over a hundredfold in rate. It orders 49 of 53 clearly different pairs of molecules' rates rightly, but its differences are about as far off as the measured ones are large. Against 19 etch rates of Si, Ge and their compounds, each taken as one site's barrier, it's 27 kJ/mol (30%) off, and orders only 16 of 21 clear pairs rightly, so it doesn't predict selectivities. Its 22 activation energies are 30 kJ/mol (51%) too low on average. No molecule tested an oxidation, fluoride's attack on Si, or any bond of Si or Ge but Si–O, and nothing tested HfO₂, ZrO₂, a low-k film or any III–V compound but AlN. For Si–N bonds, ωB97M-V's barriers are 38 kJ/mol (40%) too low on average against six etch rates of silicon nitride, and they wrongly make it faster than silica in dilute HF. In our own tests, three new searches in place of the one, with an earlier and less thorough way of following them up, moved 102 barriers by 4 kJ/mol (6%) on average, 13 of them by over 10, and by at most 26. Converging and vibrating the structures again in a triple-zeta basis on every atom moved 21 smaller cases' barriers by 1.2 kJ/mol (1.4%) on average, and by at most 4. The forces leave out the grid's response. Adding it, on a finer grid, moved 34 structures' free energies by 0.3 kJ/mol on average (0.4% of a typical barrier), and by at most 3.", "separate_reactants": {"about": "The zero of every level is the cluster alone at 1 mol/L, and the etchant together with its waters at 1 mol/L, each in the continuum.", "cluster": {"centre": "Si3", "centre's_charge": 1.93, "centre's_neighbours": [{"atoms": "Si3–N2", "group": "NH(B), which leaves", "length_ang": 1.727, "bond_order": 0.69, "charge": -0.98, "hydrogen_bonds_accepted": 0}, {"atoms": "Si3–O4", "group": "OH", "length_ang": 1.638, "bond_order": 0.76, "charge": -0.91, "hydrogen_bonds_accepted": 0, "angle_from_the_leaving_atom": 103}, {"atoms": "Si3–O5", "group": "OH", "length_ang": 1.637, "bond_order": 0.75, "charge": -0.91, "hydrogen_bonds_accepted": 0, "angle_from_the_leaving_atom": 113}, {"atoms": "Si3–O6", "group": "OH", "length_ang": 1.637, "bond_order": 0.75, "charge": -0.91, "hydrogen_bonds_accepted": 0, "angle_from_the_leaving_atom": 114}], "highest_filled_eV": -10.914, "lowest_empty_eV": 0.656}, "etchant_with_its_waters": {"molecules": "HF + 3 H₂O", "highest_filled_eV": -11.694}}, "mechanism": "associative: the centre takes a new group, and the bond breaks afterwards", "lowest_path_found": [{"point": "the reactants' complex", "molecules": "BSiH₆NO₃ + HF + 3 H₂O", "free_energy_at_25_C_kJ_per_mol": {"ωB97M-V": 18.8, "PBE0-D3(BJ)": 13.0, "r²SCAN-D4": 11.9, "LC-ωPBE-D3(BJ)": 18.5, "CCSD(T)": 22.4, "ωB97M-V in C-PCM": 19.0}, "energy_without_thermal_terms_by_ωB97M-V_kJ_per_mol": -34.5, "centre": "Si3", "centre's_charge": 1.92, "centre's_neighbours": [{"atoms": "Si3–N2", "group": "NH(B), which leaves", "length_ang": 1.729, "bond_order": 0.7, "charge": -0.98, "hydrogen_bonds_accepted": 0}, {"atoms": "Si3–O4", "group": "OH", "length_ang": 1.624, "bond_order": 0.79, "charge": -0.93, "hydrogen_bonds_accepted": 0, "angle_from_the_leaving_atom": 106}, {"atoms": "Si3–O5", "group": "OH", "length_ang": 1.63, "bond_order": 0.78, "charge": -0.93, "hydrogen_bonds_accepted": 0, "angle_from_the_leaving_atom": 108}, {"atoms": "Si3–O6", "group": "OH", "length_ang": 1.657, "bond_order": 0.7, "charge": -0.88, "hydrogen_bonds_accepted": 1, "angle_from_the_leaving_atom": 112}]}, {"point": "saddle 1", "what": "Between the two ends of its descents, Si3–F7 forms and H22 moves from F7 to O10.", "unstable_mode_per_cm": "188i", "that_mode_mostly_changes": ["Si3–F7"], "free_energy_at_25_C_kJ_per_mol": {"ωB97M-V": 58.2, "PBE0-D3(BJ)": 60.4, "r²SCAN-D4": 53.3, "LC-ωPBE-D3(BJ)": 62.1, "CCSD(T)": 65.8, "ωB97M-V in C-PCM": 69.9}, "energy_without_thermal_terms_by_ωB97M-V_kJ_per_mol": -1.8, "centre": "Si3", "centre's_charge": 1.89, "centre's_neighbours": [{"atoms": "Si3–N2", "group": "NH(B), which leaves", "length_ang": 1.746, "bond_order": 0.67, "charge": -0.95, "hydrogen_bonds_accepted": 0}, {"atoms": "Si3–O4", "group": "OH", "length_ang": 1.678, "bond_order": 0.67, "charge": -0.94, "hydrogen_bonds_accepted": 0, "angle_from_the_leaving_atom": 103}, {"atoms": "Si3–O5", "group": "OH", "length_ang": 1.654, "bond_order": 0.74, "charge": -0.91, "hydrogen_bonds_accepted": 0, "angle_from_the_leaving_atom": 116}, {"atoms": "Si3–O6", "group": "OH", "length_ang": 1.671, "bond_order": 0.69, "charge": -0.88, "hydrogen_bonds_accepted": 1, "angle_from_the_leaving_atom": 117}, {"atoms": "Si3–F7", "group": "F", "length_ang": 2.191, "bond_order": 0.21, "charge": -0.65, "hydrogen_bonds_accepted": 1, "angle_from_the_leaving_atom": 81}], "other_changing_bonds": [{"atoms": "F7–H22", "length_ang": 1.328, "bond_order": 0.26}, {"atoms": "O10–H22", "length_ang": 1.074, "bond_order": 0.57}]}, {"point": "intermediate 1", "what": "an adduct", "molecules": "BSiH₆NO₃F⁻ + H₃O⁺ + 2 H₂O", "free_energy_at_25_C_kJ_per_mol": {"ωB97M-V": 39.3, "PBE0-D3(BJ)": 36.3, "r²SCAN-D4": 29.1, "LC-ωPBE-D3(BJ)": 41.6, "CCSD(T)": 43.3, "ωB97M-V in C-PCM": 42.2}, "energy_without_thermal_terms_by_ωB97M-V_kJ_per_mol": -31.3, "centre": "Si3", "centre's_charge": 1.89, "centre's_neighbours": [{"atoms": "Si3–N2", "group": "NH(B), which leaves", "length_ang": 1.77, "bond_order": 0.66, "charge": -0.95, "hydrogen_bonds_accepted": 0}, {"atoms": "Si3–O4", "group": "OH", "length_ang": 1.767, "bond_order": 0.52, "charge": -0.84, "hydrogen_bonds_accepted": 1, "angle_from_the_leaving_atom": 94}, {"atoms": "Si3–O5", "group": "OH", "length_ang": 1.694, "bond_order": 0.67, "charge": -0.88, "hydrogen_bonds_accepted": 1, "angle_from_the_leaving_atom": 119}, {"atoms": "Si3–O6", "group": "OH", "length_ang": 1.692, "bond_order": 0.68, "charge": -0.88, "hydrogen_bonds_accepted": 1, "angle_from_the_leaving_atom": 122}, {"atoms": "Si3–F7", "group": "F", "length_ang": 1.746, "bond_order": 0.47, "charge": -0.66, "hydrogen_bonds_accepted": 0, "angle_from_the_leaving_atom": 89}]}, {"point": "saddle 2", "what": "Between the two ends of its descents, Si3–N2 breaks and H22 moves from O10 to N2.", "unstable_mode_per_cm": "1089i", "that_mode_mostly_changes": ["N2–H22", "O10–H22"], "free_energy_at_25_C_kJ_per_mol": {"ωB97M-V": 73.4, "PBE0-D3(BJ)": 69.3, "r²SCAN-D4": 60.4, "LC-ωPBE-D3(BJ)": 73.1, "CCSD(T)": 77.2, "ωB97M-V in C-PCM": 80.3}, "energy_without_thermal_terms_by_ωB97M-V_kJ_per_mol": 10.7, "centre": "Si3", "centre's_charge": 1.9, "centre's_neighbours": [{"atoms": "Si3–N2", "group": "NH(B), which leaves", "length_ang": 1.925, "bond_order": 0.47, "charge": -0.92, "hydrogen_bonds_accepted": 1}, {"atoms": "Si3–O4", "group": "OH", "length_ang": 1.683, "bond_order": 0.67, "charge": -0.88, "hydrogen_bonds_accepted": 1, "angle_from_the_leaving_atom": 89}, {"atoms": "Si3–O5", "group": "OH", "length_ang": 1.687, "bond_order": 0.67, "charge": -0.88, "hydrogen_bonds_accepted": 1, "angle_from_the_leaving_atom": 88}, {"atoms": "Si3–O6", "group": "OH", "length_ang": 1.674, "bond_order": 0.71, "charge": -0.91, "hydrogen_bonds_accepted": 0, "angle_from_the_leaving_atom": 93}, {"atoms": "Si3–F7", "group": "F", "length_ang": 1.723, "bond_order": 0.49, "charge": -0.65, "hydrogen_bonds_accepted": 0, "angle_from_the_leaving_atom": 178}], "other_changing_bonds": [{"atoms": "N2–H22", "length_ang": 1.294, "bond_order": 0.4}, {"atoms": "O10–H22", "length_ang": 1.24, "bond_order": 0.41}]}, {"point": "the products' complex", "molecules": "SiH₃O₃F + BH₄N + 3 H₂O", "free_energy_at_25_C_kJ_per_mol": {"ωB97M-V": -45.1, "PBE0-D3(BJ)": -44.5, "r²SCAN-D4": -49.3, "LC-ωPBE-D3(BJ)": -38.9, "CCSD(T)": -45.7, "ωB97M-V in C-PCM": -43.1}, "energy_without_thermal_terms_by_ωB97M-V_kJ_per_mol": -102.1, "centre": "Si3", "centre's_charge": 2.0, "centre's_neighbours": [{"atoms": "Si3–N2", "group": "NH₂(B), which leaves", "length_ang": 4.009, "bond_order": 0, "charge": -0.78, "hydrogen_bonds_accepted": 1}, {"atoms": "Si3–O4", "group": "OH", "length_ang": 1.62, "bond_order": 0.78, "charge": -0.94, "hydrogen_bonds_accepted": 0}, {"atoms": "Si3–O5", "group": "OH", "length_ang": 1.637, "bond_order": 0.73, "charge": -0.89, "hydrogen_bonds_accepted": 1}, {"atoms": "Si3–O6", "group": "OH", "length_ang": 1.619, "bond_order": 0.79, "charge": -0.94, "hydrogen_bonds_accepted": 0}, {"atoms": "Si3–F7", "group": "F", "length_ang": 1.606, "bond_order": 0.62, "charge": -0.59, "hydrogen_bonds_accepted": 0}], "imaginary_modes_counted_as_real_per_cm": ["68i"]}], "barrier": {"at_25_C_kJ_per_mol": {"ωB97M-V": 73.4, "PBE0-D3(BJ)": 69.3, "r²SCAN-D4": 60.4, "LC-ωPBE-D3(BJ)": 73.1, "CCSD(T)": 77.2, "ωB97M-V in C-PCM": 80.3}, "range_over_the_methods_kJ_per_mol": 19.9, "that_range_as_percent_of_ωB97M-V's_barrier": 27, "by_ωB97M-V_it_runs": "from the separate reactants to saddle 2", "its_parts_by_ωB97M-V_kJ_per_mol": {"energy_in_a_vacuum": 3.5, "the_continuum": 7.2, "zero_point_energy": 8.6, "thermal_enthalpy": -3.8, "minus_T_times_entropy": 57.9}, "the_same_rise_by_the_structures'_B3LYP-D4_kJ_per_mol": 81.6}, "rates": [{"celsius": 25, "barrier_by_ωB97M-V_kJ_per_mol": 73.4, "log10_of_the_rate_per_second_with_1_mol_per_L_of_etchant": {"ωB97M-V": -0.1, "PBE0-D3(BJ)": 0.7, "r²SCAN-D4": 2.2, "LC-ωPBE-D3(BJ)": 0.0, "CCSD(T)": -0.7, "ωB97M-V in C-PCM": -1.3}, "log10_of_the_dilute_rate_constant_from_the_separate_reactants_by_ωB97M-V_L_per_mol_s": -0.1}, {"celsius": 80, "barrier_by_ωB97M-V_kJ_per_mol": 84.2, "log10_of_the_rate_per_second_with_1_mol_per_L_of_etchant": {"ωB97M-V": 0.4, "PBE0-D3(BJ)": 1.0, "r²SCAN-D4": 2.3, "LC-ωPBE-D3(BJ)": 0.5, "CCSD(T)": -0.2, "ωB97M-V in C-PCM": -0.6}}], "net_reaction": {"about": "That bond's reaction with the neutral reagent, between separate molecules in the continuum with no explicit water, each at 1 mol/L but for water, which is pure. Against eight measured equilibria, ωB97M-V's net reactions are 28 kJ/mol (109%) too favourable for the four in which HF replaces a borate's OH, and 6 (47%) off on average for the rest. Against the NBS tables (Wagman et al., J. Phys. Chem. Ref. Data 11, Suppl. 2, 1982), ωB97M-V in SMD hydrates a lone HF 14 kJ/mol (43%) too weakly, and a water 4 kJ/mol (16%) too strongly, which by itself makes the side with HF too high.", "smiles": "BN[Si](O)(O)O + F >> BN + O[Si](O)(O)F", "free_energy_at_25_C_kJ_per_mol": {"ωB97M-V": -91.5, "PBE0-D3(BJ)": -88.5, "r²SCAN-D4": -96.7, "LC-ωPBE-D3(BJ)": -88.7, "CCSD(T)": -91.1, "ωB97M-V in C-PCM": -93.2}, "energy_without_thermal_terms_by_ωB97M-V_kJ_per_mol": -85.7}, "other_saddles_or_held_points": {"about": "These are the structures' own B3LYP-D4 energies, with no thermal terms, above the reactants' complex. None is on the paths above.", "list": [{"between": ["the reactants' complex", "an adduct"], "is_a_saddle": true, "energy_kJ_per_mol": 58.1, "changing_bonds_ang": ["Si–F 2.12", "F–H 1.29", "O–H 1.50", "O–H 1.09", "O–H 1.04"]}, {"between": ["the products' complex", "an adduct"], "is_a_saddle": true, "energy_kJ_per_mol": 72.4, "changing_bonds_ang": ["N–Si 2.07"]}, {"between": ["intermediate 1", "an adduct"], "is_a_saddle": true, "energy_kJ_per_mol": 72.4, "changing_bonds_ang": ["N–H 1.23", "O–H 1.31"]}, {"between": ["the products' complex", "an adduct"], "is_a_saddle": true, "energy_kJ_per_mol": 87.6, "changing_bonds_ang": ["N–Si 1.95", "N–H 1.39", "O–H 1.56", "O–H 1.02", "O–H 1.16"]}]}, "starts_in_the_search": 8368, "series": ["Si(OH)₃ bound to N, in which what changes is the group that leaves", "Si(OH)₃–NHBH₂ with each etchant"], "structures_ang": {"the separate cluster": ["B -0.529 1.111 1.648", "N 0.400 0.400 0.871", "Si 0.089 -0.394 -0.631", "O 1.532 -1.084 -0.985", "O -1.148 -1.463 -0.547", "O -0.454 0.610 -1.805", "H -0.183 1.625 2.686", "H -1.674 1.200 1.268", "H 1.357 0.346 1.222", "H 1.635 -1.573 -1.815", "H -1.106 -2.162 0.122", "H 0.081 1.384 -2.036"], "the reactants' complex": ["B -0.333 -3.606 1.629", "N -0.600 -2.242 1.812", "Si -0.247 -0.972 0.692", "O -0.767 0.400 1.389", "O -0.964 -1.335 -0.726", "O 1.385 -0.796 0.467", "F -0.135 -0.025 -2.885", "O -1.576 2.518 -0.127", "O 2.485 1.579 -0.400", "O 0.392 2.093 -1.975", "H -0.621 -4.404 2.491", "H 0.190 -3.971 0.600", "H -1.031 -1.962 2.694", "H -1.055 1.172 0.844", "H -0.656 -0.885 -1.550", "H 1.876 -1.528 0.062", "H -0.341 2.315 -1.347", "H -2.484 2.421 -0.456", "H -1.559 3.377 0.325", "H 2.152 0.739 -0.008", "H 2.580 2.190 0.347", "H 0.110 0.952 -2.482", "H 1.200 1.969 -1.396"], "saddle 1": ["B -1.565 -0.358 1.632", "N -1.063 -0.701 0.372", "Si 0.211 -1.809 -0.070", "O 0.317 -2.826 1.260", "O -0.156 -2.924 -1.236", "O 1.775 -1.227 0.020", "F 0.222 -0.536 -1.853", "O 2.263 1.455 0.338", "O -1.764 2.657 -0.323", "O 0.446 1.821 -1.459", "H -1.156 -0.887 2.637", "H -2.425 0.494 1.711", "H -1.449 -0.178 -0.412", "H -0.465 -3.357 1.464", "H -0.253 -2.529 -2.116", "H 2.302 -1.688 0.690", "H -0.397 2.154 -1.009", "H 3.170 1.662 0.064", "H 2.180 0.471 0.263", "H -1.977 2.131 0.467", "H -1.717 3.574 -0.009", "H 0.317 0.776 -1.674", "H 1.184 1.826 -0.758"], "intermediate 1": ["B -1.581 2.469 1.843", "N -1.995 1.447 0.984", "Si -1.150 0.168 0.099", "O 0.455 0.808 0.469", "O -0.790 -1.281 0.899", "O -0.759 0.310 -1.541", "F -2.704 -0.484 -0.357", "O 1.622 -0.316 -2.701", "O 2.483 -0.387 -0.258", "O 1.594 -2.584 0.783", "H -2.407 3.195 2.351", "H -0.412 2.648 2.105", "H -3.006 1.383 0.868", "H 0.541 1.237 1.333", "H -1.527 -1.909 0.885", "H -1.467 -0.013 -2.116", "H 0.733 -0.031 -2.363", "H 1.947 0.424 -3.236", "H 2.314 -0.405 -1.260", "H 2.282 -1.322 0.088", "H 1.632 0.178 0.102", "H 1.512 -3.343 0.184", "H 0.684 -2.191 0.839"], "saddle 2": ["B 1.871 -0.455 1.380", "N 0.862 0.386 0.794", "Si 0.815 0.861 -1.070", "O 0.734 -0.775 -1.460", "O -0.577 1.758 -0.748", "O 2.292 1.645 -1.008", "F 0.713 1.270 -2.741", "O -2.898 1.007 0.482", "O -0.937 -2.716 -0.516", "O -1.259 -0.878 1.360", "H 2.256 -1.426 0.780", "H 2.297 -0.208 2.482", "H 0.700 1.223 1.363", "H 0.742 -0.924 -2.417", "H -2.094 1.383 0.046", "H 2.715 1.716 -0.142", "H -2.002 -0.258 1.102", "H -3.152 1.654 1.158", "H -0.884 2.251 -1.524", "H -0.435 -3.488 -0.212", "H -0.265 -2.096 -0.893", "H -0.215 -0.279 1.061", "H -1.279 -1.650 0.723"], "the products' complex": ["B -1.528 -0.278 2.153", "N -2.495 -0.810 1.298", "Si -0.252 -0.651 -2.021", "O 0.975 0.200 -2.650", "O -1.192 0.350 -1.131", "O 0.167 -1.984 -1.204", "F -1.101 -1.167 -3.283", "O 2.410 1.098 -0.532", "O 0.174 2.407 0.274", "O 1.952 -1.354 0.682", "H -0.548 -0.932 2.418", "H -1.678 0.836 2.595", "H -2.466 -1.772 0.964", "H 1.612 0.589 -1.995", "H -1.689 -0.038 -0.378", "H 0.823 -1.847 -0.462", "H 2.234 -0.465 0.361", "H -3.385 -0.351 1.116", "H 1.718 1.697 -0.149", "H 3.234 1.608 -0.565", "H -0.389 1.765 -0.210", "H -0.057 2.278 1.207", "H 1.480 -1.180 1.512"]}, "run_times": ["search by a learned potential (OrbMol-v2) plus a model of solvation, 3 runs (11 to 23 atoms): 90 to 1,885 s each on 16 vCPUs (AMD EPYC, Intel Xeon).", "convergence of saddles, with the descents to their ends, by B3LYP-D4 in C-PCM water, in PySCF, 6 runs (23 atoms): 422 to 860 s each on 8 vCPUs (AMD EPYC, Intel Xeon).", "relaxation of the lowest candidates by B3LYP-D4 in C-PCM water, in PySCF, 3 runs (23 atoms): 222 to 406 s each on 8 vCPUs (AMD EPYC).", "vibrations by B3LYP-D4 in C-PCM water, in PySCF, 5 runs (23 atoms): 357 to 568 s each on 16 vCPUs (AMD EPYC, Intel Xeon).", "def2-TZVPD single points in PySCF, in four functionals in SMD water, and in ωB97M-V also in C-PCM and a vacuum, 14 runs (2 to 23 atoms): 11 to 727 s each on 4 vCPUs (AMD EPYC, Intel Xeon).", "relaxation of the lowest candidates by B3LYP-D4 in C-PCM water, in PySCF, 5 runs (2 to 12 atoms): 12 to 150 s each on 4 vCPUs (AMD EPYC).", "vibrations by B3LYP-D4 in C-PCM water, in PySCF, 5 runs (2 to 12 atoms): 7 to 208 s each on 4 vCPUs (AMD EPYC).", "search by a learned potential (OrbMol-v2) plus a model of solvation, 3 runs (2 to 8 atoms): 11 to 142 s each on 4 vCPUs (AMD EPYC, Intel Xeon)."]}